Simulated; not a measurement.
{"formula": "Ba4SrS5", "space_group": "Immm", "property": "quasiparticle band gap", "method": {"name": "G₀W₀ from r²SCAN, without phonons or spin–orbit coupling, but for the values that name the coupling", "program": "dft", "known_error": "In our tests on 44 semiconductors without heavy atoms, none an oxide, G₀W₀ from r²SCAN missed the measured band gap by 0.15 eV on average, and was more often too wide."}, "notes": ["For the gap with spin–orbit coupling, each band edge is moved as the coupling moves it in r²SCAN.", "Excitons absorb light below this gap: by some tens of meV in a covalent semiconductor, by up to several tenths of an eV in an oxide, and by 1 to 4 eV where molecular ions or separate groups, such as NO₂⁻ or VO₄³⁻, hold them.", "The DFT code gives the quasiparticle levels, and our own scripts extrapolate them in plane waves and k-points and interpolate them onto a denser mesh of k-points.", "Coordinates of k are in the reciprocal axes of the conventional cell."], "structure": {"cell": {"a": 4.46, "b": 6.33, "c": 22.366}, "sites": [["Ba", "4i", 0, 0, 0.1976], ["Ba", "4i", 0, 0, 0.4012], ["Sr", "2a", 0, 0, 0], ["S", "2d", 0.5, 0, 0.5], ["S", "4j", 0.5, 0, 0.094], ["S", "4j", 0.5, 0, 0.2988]], "relaxed_in": "r²SCAN+rVV10", "starting_structure": "a calculated one from the Alexandria database"}, "values": {"band_gap_eV": 3.91, "gap_type": "indirect", "valence_top_at": "Γ", "conduction_bottom_at": "zone-boundary point k = (0.5, 0, 0.5)", "least_direct_gap_eV": 4.03, "least_direct_gap_at": "zone-boundary point k = (0, 0, 1)", "numerical_error_eV": 0.07, "quasiparticle_weight_at_valence_top": 0.77, "quasiparticle_weight_at_conduction_bottom": 0.82, "gap_between_the_same_states_in_r²SCAN_eV": 2.6, "gap_between_the_same_states_with_bare_exchange_eV": 9.1, "band_gap_with_spin_orbit_eV": 3.87, "least_direct_gap_with_spin_orbit_eV": 4.01}, "ground_state": {"method": "r²SCAN+rVV10", "program": "dft", "energy_above_hull_meV_per_atom": 12, "band_gap_eV": 2.54, "magnetic_order": "none"}, "notes_on_the_results": {"notes": ["G₀W₀ starts from r²SCAN without rVV10, whose gap on this structure is 2.59 eV.", "In r²SCAN+rVV10 the conduction-band bottom is at the zone-boundary point k = (0, 0, 1), where G₀W₀'s band is too near its own bottom to tell which is lower.", "On 25 k-points, with the screening and the empty bands cut off at 100 eV, G₀W₀'s gap is an unconverged 3.65 eV. Extrapolating the mesh, from 15 and 25 points, changes that by +0.01 eV. Extrapolating the basis, by runs with harder PAW files and cutoffs of up to 260 eV on a coarser mesh, and by a remainder that is fitted to higher cutoffs in small cells, changes it by +0.25 eV. An edge lies between the mesh's points, where the correction is interpolated. The numerical error is about ±0.07 eV, mostly from the basis."]}, "run_times": {"this_property": ["G₀W₀@r²SCAN quasiparticle energies with their ground state, 4 runs (10 atoms): from 31 s (4 k-points, 757 bands, 100 eV screening cutoff) to 2.7 min (4 k-points, 1,560 bands, 165 eV screening cutoff) on 4 vCPUs (Intel Xeon), summing to 5.6 min.", "G₀W₀@r²SCAN quasiparticle energies with their ground state, 2 runs (10 atoms): 27 s (25 k-points, 757 bands, 100 eV screening cutoff) and 65 s (4 k-points, 3,046 bands, 260 eV screening cutoff) on 16 vCPUs (AMD EPYC).", "r²SCAN+rVV10 single point with band energies (10 atoms, 25 k-points, bands at 9 k-points): 13 s on 4 vCPUs (Intel Xeon).", "r²SCAN single point, 2 runs (10 atoms): 8 s (25 k-points) and 18 s (120 k-points) on 4 vCPUs (AMD EPYC).", "r²SCAN single point with band energies, 2 runs (10 atoms, 25 k-points): 12 s (bands at 13 k-points) and 20 s (bands at 52 k-points) on 4 vCPUs (AMD EPYC).", "r²SCAN+SOC single point with band energies (10 atoms, 25 k-points, with a search for the band edges over many further k-points): 22 s on 16 vCPUs (Intel Xeon).", "Together these used 57 vCPU-minutes."]}}